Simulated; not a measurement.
{"formula": "C20H12CuN2O4", "space_group": "P2_1/c", "property": "band gap", "method": {"name": "HSE06, without phonons or spin–orbit coupling", "program": "dft", "known_error": "In our tests on nine magnetic oxides of copper, HSE06's gap was always wider than the measured one, by 1.4 eV on average."}, "notes": ["Excitations within a partly filled d shell can absorb light far below this gap.", "Coordinates of k are in the reciprocal axes of the conventional cell.", "The remaining notes are on the crystal's structure and ground state.", "r²SCAN binds monovalent Cu in oxides too weakly against divalent Cu and the metal, by about 0.1 eV for each Cu atom in our test against measurement. So it makes Cu₂O unstable against CuO and Cu, though the real one is stable.", "r²SCAN+rVV10 can choose the wrong magnetic order, or give one to a crystal that really has none."], "caution": "The crystal's structure or ground state is in some doubt; see the notes after the results.", "values": {"band_gap_eV": 3.5, "gap_type": "direct", "valence_top_at": "zone-boundary point k = (0.5, 0, 0)", "conduction_bottom_at": "zone-boundary point k = (0.5, 0, 0)", "least_direct_gap_eV": 3.5, "sizes_of_the_largest_moments_within_atomic_spheres_μB": {"Cu": 0.71}}, "structure": {"cell": {"a": 5.475, "b": 10.7, "c": 14.631, "beta": 92.49}, "sites": [["N", "4e", 0.0082, 0.1481, 0.917], ["H", "4e", 0.1277, 0.0853, 0.2468], ["H", "4e", 0.3078, 0.2098, 0.9926], ["H", "4e", 0.3351, 0.0355, 0.7472], ["H", "4e", 0.388, 0.5162, 0.6163], ["H", "4e", 0.3798, 0.1072, 0.391], ["H", "4e", 0.4219, 0.1905, 0.6262], ["Cu", "2a", 0, 0, 0], ["C", "4e", 0.1006, 0.744, 0.2254], ["C", "4e", 0.0915, 0.1587, 0.295], ["C", "4e", 0.1456, 0.6625, 0.6586], ["C", "4e", 0.1893, 0.2279, 0.9328], ["C", "4e", 0.2157, 0.6527, 0.3852], ["C", "4e", 0.2314, 0.1713, 0.3743], ["C", "4e", 0.2572, 0.7389, 0.306], ["C", "4e", 0.3511, 0.5838, 0.669], ["C", "4e", 0.4564, 0.6823, 0.8138], ["C", "4e", 0.5044, 0.5948, 0.7454], ["O", "4e", -0.0026, 0.6118, 0.3936], ["O", "4e", 0.3884, 0.6265, 0.4396]], "relaxed_in": "r²SCAN+rVV10", "starting_structure": "a measured one from the Crystallography Open Database"}, "ground_state": {"method": "r²SCAN+rVV10", "program": "dft", "energy_above_hull_meV_per_atom": 228, "band_gap_eV": 1.77, "magnetic_order": "antiferromagnetic", "kind_of_order_is_decided_in_this_method": false}, "notes_on_the_results": {"notes": ["The remaining notes are on the crystal's structure and ground state.", "The magnetic order is undecided, since the lowest states are too close to rank with confidence.", "The gap depends on the order: in r²SCAN+rVV10 and on the same k-points, another state, with a net moment of 1.0 μB per formula unit, has a gap that is 0.14 eV narrower."]}, "run_times": {"this_property": ["HSE06 single point with band energies (78 atoms, 8 k-points, bands at 5 k-points, spin-polarised): 72 s on 32 vCPUs (Intel Xeon)."]}}